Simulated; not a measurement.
{"formula": "Ba(SH)I", "space_group": "P6_3mc", "property": "effective masses", "method": {"name": "r²SCAN+rVV10 without spin–orbit coupling or phonons, as the bare bands' conductivity masses, averaged over each edge's carriers at 300 K", "program": "The DFT code and BoltzTraP2 26.3.1", "known_error": "We have no test on bands as narrow as its holes', whose masses depend strongly on the functional, and whose real carriers often hop as small polarons, while in our tests the electrons' masses of 12 semiconductors were 8% off HSE06's."}, "notes": ["A carrier's mass is the harmonic mean over directions.", "The distance to the next band is the least at one k-point, among the states within 0.1 eV of the edge.", "Spin–orbit coupling on its heavy atoms can change the masses markedly.", "Spin–orbit coupling splits a degenerate valence top, and can make the holes' density-of-states mass lighter.", "Coordinates of k are in the reciprocal axes of the conventional cell.", "The remaining notes are on the crystal's structure and ground state.", "The gap in r²SCAN+rVV10 is typically 20 to 30% too narrow, by our tests.", "With spin–orbit coupling a gap in r²SCAN+rVV10 is usually too narrow, so it needn't be nearer the real one than the gap without."], "caution": "Some of these results are doubtful; see the notes after them.", "structure": {"cell": {"a": 5.218, "c": 11.237}, "sites": [["Ba", "2b", "1/3", "2/3", 0], ["H", "2a", 0, 0, 0.1902], ["S", "2a", 0, 0, 0.0707], ["I", "2b", "1/3", "2/3", 0.3202]], "relaxed_in": "r²SCAN+rVV10", "starting_structure": "a calculated one, made by putting other elements into a structure from the Materials Project or the Crystallography Open Database and relaxing it with the learned potential PET-OMat"}, "values": {"electron_mass_mₑ": 0.76, "electron_masses_by_direction_mₑ": {"in the ab plane": 0.82, "along c": 0.67}, "electron_density_of_states_mass_mₑ": 1.7, "effective_density_of_conduction_states_at_300_K_per_cm3": 5.8e+19, "conduction_bottom_at": "M", "distance_to_the_next_conduction_band_eV": 0.78, "hole_mass_mₑ": 3.9, "hole_masses_by_direction_mₑ": {"in the ab plane": 5.3, "along c": 2.5}, "hole_density_of_states_mass_mₑ": 13, "effective_density_of_valence_states_at_300_K_per_cm3": 1.2e+21, "valence_top_at": "H", "distance_to_the_next_valence_band_eV": 0.0}, "ground_state": {"method": "r²SCAN+rVV10", "program": "dft", "energy_above_hull_meV_per_atom": 76, "magnetic_order": "none"}, "notes_on_the_results": {"notes": ["Two bands meet at the valence top, to within 5 meV.", "HSE06 puts the valence top near k = (0.08, 0.08, 0), so the holes' masses may differ from these.", "With spin–orbit coupling the valence top is at Γ, so the holes' masses may differ from these.", "The remaining notes are on the crystal's structure and ground state.", "The crystal lies 76 meV per atom above another structure of this formula, one from our own calculations in space group Cmc2_1."]}, "run_times": {"this_property": ["r²SCAN+rVV10 single point with band energies, 3 runs (8 atoms, 50 k-points): from 12 s (bands at 1 k-point) to 14 s (bands at 16 k-points) on 4 vCPUs (Intel Xeon), summing to 39 s.", "r²SCAN+rVV10 single point with band energies, 4 runs (8 atoms, 50 k-points): from 8 s to 21 s (both of those: bands at 320 k-points) on 16 vCPUs, summing to 54 s.", "BoltzTraP2, band interpolation and Boltzmann transport (8 atoms, 6 bands, 415 irreducible k-points): 19 s on 4 vCPUs (AMD EPYC).", "Together these used 18 vCPU-minutes."]}}